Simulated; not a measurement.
{"material": "amorphous P₉Se₉₁", "nominal_atomic_percent": {"P": 9.0, "Se": 91.0}, "how_its_cells_were_made": "A learned potential (a NEP) cooled 6 melts of about 100 atoms (starting temperature 1200 K) at 0.7 K/ps, under 0.3 GPa, and another, PET-MAD, annealed them. VASP, in r²SCAN+rVV10 without spin, then relaxed each glass's atoms and volume at 0 K. The melts were cooled under a load, which was chosen to bring six trial glasses near their measured densities. So fast a quench leaves more disorder than a real glass has, and the composition may really crystallise or unmix.", "cells": 6, "density": {"method": "The volume that VASP's r²SCAN+rVV10 gave after the learned potential's quench.", "known_error": "It was about 4% under the measured density in 32 chalcogenide glasses and films.", "g_per_cm3": 4.1}, "thermal_conductivity": {"method": "Calculated by the harmonic theory of Allen and Feldman, in r²SCAN+rVV10 without spin, by our plane-wave PAW DFT code. That relaxed each cell's atoms again at its volume, to 0.003 eV/Å, and found its force constants by perturbation theory, at 300 eV and Γ. They were interpolated to 4×4×4 wavevectors, with the long-ranged forces of the Born charges. Those forces are left out in cells 2 and 5, and the levels there are smeared by 0.05 eV. A mode's diffusivity sums its couplings to the others by the heat flux, and we gave that sum's delta function a Gaussian's standard deviation of 0.35 to 0.37 meV, which is four spacings of the lower half of the modes. The modes have Bose–Einstein statistics, and the structure is frozen at every temperature. Anharmonicity, the long free paths of sound waves, any electrons' heat and a film's interfaces are left out.", "known_error": "It usually reads low, and it failed its check on changes. For about 35 chalcogenide glasses and films at room temperature, it gave a median of about 0.75 of the measured value, and 0.6 to 1.15 for eight in ten. Most bulk selenides read about 0.7, as did Ge₂Sb₂Te₅, the best-measured film, while one laboratory's films and two Te-rich glasses mostly read high. It followed the changes among bulk Ge–Ga–Se glasses, but among like tellurides it did worse than assuming none. Other temperatures are unchecked, and many such glasses soften or crystallise below 600 K.", "numerical_tests": "In tests on about ten chalcogenide cells, another k-point moved the value at 300 K by up to 4%, and the recommended 500 eV by about 1% at most. Leaving out the Born charges' forces lowered it by 2 to 6%. VASP's force constants, with our own sum, gave 7% more in one cell. Twice the atoms moved GeSe₂'s by −1 ± 3%.", "cautions": ["Some of these results are doubtful; see the notes after them."], "at_300_k_w_per_m_k": 0.135, "its_standard_error_over_the_cells": 0.004, "by_cell_at_300_k_w_per_m_k": {"1": 0.145, "2": 0.127, "3": 0.137, "4": 0.123, "5": 0.138, "6": 0.143}, "thermal_diffusivity_at_300_k_mm2_per_s": 0.105, "by_temperature_w_per_m_k": {"100 K": 0.126, "150 K": 0.131, "200 K": 0.134, "250 K": 0.135, "300 K": 0.135, "400 K": 0.136, "500 K": 0.136, "600 K": 0.136}, "notes_on_the_results": {"cautions": ["In cells 1, 2 and 5, some interpolated modes away from Γ are imaginary, and are left out.", "Cell 5: Its response to a field was very uneven, or off by over 10% by the program's estimate, so it was run again without the field."]}}, "minimum_thermal_conductivity": {"method": "Cahill and Pohl's formula, for comparison, with the speeds of sound from Voigt's averages of VASP's r²SCAN+rVV10 elastic constants. For those a learned potential proposed how the ions follow a strain.", "known_error": "It reads high. For about 35 chalcogenides, the value at 300 K was a median 1.3 times the measured one, and 1.1 to 2.1 for eight in ten. Such cells' Young's moduli average about 14% under the measured ones, so the speeds are probably a little low.", "longitudinal_and_transverse_speeds_km_per_s": [2.06, 1.12], "at_300_k_w_per_m_k": 0.24, "at_high_temperature_w_per_m_k": 0.25}, "thermodynamics": {"method": "Our harmonic sums over the same r²SCAN+rVV10 modes of our DFT code, at constant volume.", "known_error": "They weren't checked against measurements. They leave out anharmonicity, expansion, the glass transition and the configurational entropy.", "heat_capacity_j_per_g_k": {"100 K": 0.234, "150 K": 0.275, "200 K": 0.296, "250 K": 0.308, "300 K": 0.315, "400 K": 0.323, "500 K": 0.327, "600 K": 0.329}, "vibrational_entropy_at_300_k_j_per_k_and_mole_of_atoms": 43.0, "zero_point_energy_mev_per_atom": 26.7}, "vibrations": {"method": "Our sums over the same harmonic r²SCAN+rVV10 modes and Allen–Feldman diffusivities of our DFT code, with the cells pooled. A participation ratio is 1 where all atoms share a mode's energy equally.", "known_error": "They weren't checked against measurements. In four cells of various glasses, VASP's wavenumbers agreed within about 5 cm⁻¹ (root mean square). So small a cell describes the lowest band poorly, and overstates a localised mode's participation ratio.", "columns": ["per cent of the modes", "their mean diffusivity in mm²/s", "per cent of the conductivity at 300 K", "their mean participation ratio at Γ", "per cent of the infrared intensity at Γ, by the Born charges of cells 1, 3, 4 and 6"], "by_wavenumber_per_cm": {"0 to 50": [21.1, 0.259, 55.2, 0.47, 2.6], "50 to 100": [25.0, 0.128, 32.1, 0.42, 9.5], "100 to 150": [17.5, 0.055, 9.5, 0.26, 7.7], "150 to 200": [3.5, 0.007, 0.2, 0.06, 5.0], "200 to 250": [12.8, 0.014, 1.6, 0.1, 15.1], "250 to 300": [11.6, 0.01, 1.0, 0.09, 10.5], "300 to 350": [3.5, 0.004, 0.1, 0.03, 12.1], "350 to 400": [3.5, 0.004, 0.1, 0.03, 16.1], "400 to 450": [0.6, 0.002, 0.0, 0.02, 4.1], "450 to 500": [0.5, 0.01, 0.0, 0.02, 11.1], "500 to 550": [0.4, 0.006, 0.0, 0.02, 6.2]}}, "dielectric_response": {"method": "Perturbation theory in r²SCAN+rVV10 by our DFT code, on one shifted k-point, with the ions' part from the harmonic modes at Γ. One soft mode can dominate that part in a cell, so these are medians over cells 1, 3, 4 and 6.", "known_error": "These weren't checked against measurements, and defect levels in a quenched cell's gap can inflate them. In 99 chalcogenide cells the electronic constant was a median 6% above that of a method in VASP, and the static one 9%. In cells 1 and 6, the program warned that the k-points may be too few for this response.", "electronic_dielectric_constant": 7.92, "static_dielectric_constant": 11.2, "mean_born_charges_e": {"P": 1.65, "Se": -0.17}}, "run_times": ["r²SCAN+rVV10 relaxation, perturbation theory with a field and Allen–Feldman sums in our DFT code, 5 runs (97 to 104 atoms): 800 to 1,453 s each on 16 vCPUs (AMD EPYC).", "r²SCAN+rVV10 relaxation, perturbation theory and Allen–Feldman sums in our DFT code, 2 runs (98 to 103 atoms): 843 to 1,161 s each on 16 vCPUs (AMD EPYC)."]}